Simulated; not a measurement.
{"formula": "BaLuCo4O7", "space_group": "Pna2_1", "property": "band gap and magnetic moments under pressure", "method": {"name": "r²SCAN+U (U = 2.3 eV on Co), from cells of slightly less and more volume with the shape and atoms relaxed, at 0 K", "program": "dft", "known_error": "In our tests of r²SCAN on nine mostly stiff crystals without moments, the gap's dE/d ln V was on average 1.0 eV from the measured one and its dE/dP 7 meV per GPa, though a soft crystal's error per GPa can be many times that, and those tests say nothing of a magnet's slopes."}, "notes": ["The remaining notes are on the crystal's structure and ground state.", "In our tests on oxides, the gap in r²SCAN with a U missed measured ones by 0.5 eV on average, and was about as often too wide as too narrow.", "r²SCAN+U can choose the wrong magnetic order, or give one to a crystal that really has none."], "structure": {"cell": {"a": 10.923, "b": 6.227, "c": 10.219}, "sites": [["Ba", "4a", 0.1657, 0.005, 0], ["Lu", "4a", 0.1725, 0.9959, 0.3751], ["Co", "4a", -0.0013, 0.5027, 0.9366], ["Co", "4a", 0.0824, 0.2366, 0.6817], ["Co", "4a", 0.0876, 0.7538, 0.6853], ["Co", "4a", 0.1715, 0.5016, 0.1854], ["O", "4a", 0.0017, 0.4892, 0.7422], ["O", "4a", 0.0092, 0.9934, 0.2393], ["O", "4a", 0.0664, 0.2198, 0.4979], ["O", "4a", 0.1069, 0.7261, 0.4967], ["O", "4a", 0.1648, 0.4572, 0.9976], ["O", "4a", 0.2425, 0.7779, 0.7817], ["O", "4a", 0.2455, 0.2788, 0.7209]], "relaxed_in": "r²SCAN+U (U = 2.3 eV on Co)", "starting_structure": "a calculated one from the Materials Project"}, "values": {"gap_slope_with_pressure_meV_per_GPa": -11.9, "gap_slope_with_log_volume_eV": 1.51, "least_direct_gap_slope_with_log_volume_eV": 1.38, "log_moment_slope_with_log_volume": 0.16, "hydrostatic_bulk_modulus_GPa": 128}, "ground_state": {"method": "r²SCAN+U", "program": "dft", "energy_above_hull_meV_per_atom": 0, "band_gap_eV": 0.91, "magnetic_order": "ferrimagnetic"}, "notes_on_the_results": {"notes": ["With 2% less and more volume (steps of 0.02 in ln V), and the shape and atoms relaxed, in the same magnetic order, the pressure changes by +2.66 and −2.44 GPa, which is a bulk modulus of 128 GPa. Each 1% of volume changes a by 0.30%, b by 0.35% and c by 0.35%.", "The r²SCAN+U gap changes by −29 meV when squeezed and by +31 meV when stretched, so dE/d ln V is 1.51 eV and dE/dP is −11.9 meV per GPa.", "The least direct gap changes by −29 meV when squeezed and by +26 meV when stretched, so its dE/d ln V is 1.38 eV and its dE/dP is −10.8 meV per GPa.", "The integral of the spin density's size, which is 0.93 μB per atom, changes by −0.32% when squeezed and by +0.31% when stretched, so d ln m/d ln V is 0.16. The net moment doesn't change."]}, "run_times": {"this_property": ["r²SCAN+U relaxation in a fixed cell, 6 runs (52 atoms, 60 k-points, spin-polarised): from 10 min (5 steps) to 16 min (8 steps) on 16 vCPUs (Intel Xeon), summing to 72 min.", "r²SCAN+U single point with band energies, 3 runs (52 atoms, 60 k-points, spin-polarised): from 5.6 min (bands at 70 k-points) to 11 min (bands at 71 k-points) on 16 vCPUs (Intel Xeon), summing to 27 min.", "Together these used 26 vCPU-hours."]}}